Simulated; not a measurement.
{"formula": "Ce3Pt4", "space_group": "R-3", "property": "a calculation that gave no result", "of": {"calculation": "magnetocrystalline anisotropy", "settings": {"functional": "r2SCAN", "self-consistent": false}}, "method": {"name": "magnetocrystalline anisotropy, for the crystal as relaxed in r²SCAN", "program": "dft"}, "notes": ["The remaining notes are on the crystal's structure and ground state.", "r²SCAN leaves the 4f electron of trivalent Ce at the Fermi level, which can make an insulator a metal. A partly filled 4f shell has several states in r²SCAN, and a calculation can end in one that is up to 0.1 eV per atom above the lowest.", "r²SCAN can give a metal moments that are too large, or that the real one lacks, and can choose the wrong order."], "caution": "The crystal's structure or ground state is in some doubt; see the notes after the results.", "structure": {"cell": {"a": 13.697, "c": 5.741}, "sites": [["Ce", "18f", 0.0437, 0.2095, 0.241], ["Pt", "3a", 0, 0, 0], ["Pt", "3b", 0, 0, 0.5], ["Pt", "18f", 0.0565, 0.2776, 0.7212]], "relaxed_in": "r²SCAN", "starting_structure": "a calculated one from the Materials Project"}, "ground_state": {"method": "r²SCAN", "program": "dft", "energy_above_hull_meV_per_atom": 4, "magnetic_order": "ferromagnetic", "kind_of_order_is_decided_in_this_method": false}, "notes_on_the_results": {"notes": ["The anisotropy is not settled, since the spins' response to spin–orbit coupling could not be solved.", "The remaining notes are on the crystal's structure and ground state.", "The magnetic order is undecided, since the lowest states are too close to rank with confidence."]}, "run_times": {"this_calculation": ["r²SCAN single point with force-theorem magnetic anisotropy, stopped by an error (14 atoms, 135 k-points, spin-polarised): 7.8 min on 16 vCPUs (AMD EPYC)."]}}